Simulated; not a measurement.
{"material": "V₂H on ZnO(10-10)", "family": "contacts to zinc oxide and gallium oxide", "design": {"semiconductor": "ZnO", "face": "(10-10)", "contact": "V2H"}, "name": "V₂H on ZnO(10-10)", "semiconductor": "ZnO", "semiconductor_face": "(10-10)", "contact": "V2H", "contact_structure": "relaxed from COD 2300580", "contact_space_group": "C2/m", "spin": "none, so any magnetic order is left out", "terminating_element": null, "segregated_element": null, "method": "Periodic cells of alternating semiconductor and contact, each with two interfaces and its own orientation of the contact, which takes the strain. The learned potential PET-MAD chose each cell's endings and arrangement. Our DFT code then relaxed all but the semiconductor's middle in r²SCAN (PAW, 480 eV). A barrier joins r²SCAN's Fermi level to the bulk's HSE06 band edges through the electrostatic potential in that middle, with spin–orbit coupling in the valence edge. It and the interface energy are means of the cell's two interfaces. The interface energy is against the bulk semiconductor and the strained contact, whose strain energy is the learned potential's, at the chemical potentials given, which are in the middle of any range that is left free, and against the pure element for any added atoms. That with no reservoir has each cell at the potentials that favour it least, of those that the two crystals allow. A relaxation has settled once its forces are under 0.12 eV/Å and the next step promises under 0.03 eV, or once they are under 0.35 eV/Å and two steps have gained under 0.03 eV.", "check_against_measurements": {"summary": "This method failed its comparison with measurements on such contacts. Against published electron barriers of 28 contacts on ZnO and β-Ga₂O₃, it was 0.57 eV off (root mean square), and 0.28 eV too low on average. The difference between two contacts was 0.75 eV off, which is worse than the 0.25 eV of predicting none, as it makes barriers vary with the metal far more than measured ones do. Compounds and interface energies are unchecked. That comparison came before the search was made to favour stoichiometric faces, and a rerun of most of its cases was still worse than predicting none. The calculated gaps of ZnO and β-Ga₂O₃ are only 2.50 and 4.19 eV, against a measured 3.35 (as quoted in Allen's thesis, University of Canterbury, 2008) and 4.88 (as quoted by Mock et al., Physical Review B 96, 245205, 2017), so hole barriers are probably too low. So these values are this method's, and aren't known to be a real contact's.", "properties": {}}, "notes": ["every interface is clean and at 0 K; the search lets the outer 3 to 4 Å of each crystal mix, which for a reactive metal can take up most or all of the contact, as that may be only 11 Å thick", "the search is short and can miss the lowest arrangement, and the barriers have no image lowering or band bending", "the k-mesh is shifted to leave out the zone's centre, so states at a band's very edge aren't sampled; a negative barrier means that the Fermi level lies in the band, and its size is rough", "VASP supplied the band edges' small steps from the k-mesh to the true extrema, and the spin–orbit shift", "in choosing the cells, any more or less O than a stoichiometric face has was priced at whichever end of the semiconductor's range of chemical potentials favours it least"], "caution": "Some of these results are doubtful; see the notes after them.", "electron_barrier_eV": -0.17, "hole_barrier_eV": 2.67, "hse06_band_gap_eV": 2.5, "interface_energy_J_per_m2": -0.07, "interface_energy_with_no_reservoir_J_per_m2": 0.79, "values_are": "means over the cells", "cells_without_a_result": 0, "barrier_standard_error_eV": 0.14, "barrier_standard_error_is": "from the 0.27 eV by which such a contact's cells usually scatter", "chemical_potentials_against_the_elements_eV": {"Zn": -1.64, "O": -1.64, "V": -0.13, "H": -0.27}, "cells": [{"contact_face": "(110)", "contact_strains_percent": [6.5, 2.0], "area_angstrom2": 50.8, "formula": "H23O43V44Zn39", "electron_barrier_eV": -0.37, "hole_barrier_eV": 2.87, "interface_energy_J_per_m2": -0.7, "rough_electron_barriers_at_the_semiconductors_upper_and_lower_faces_from_the_field_in_its_middle_eV": [-0.25, -0.49], "k_mesh": [6, 4, 1], "largest_force_eV_per_angstrom": 0.17, "relaxation_settled": true, "thickest_mixed_layer_angstrom": 0.9, "contact_atoms": 67, "contact_atoms_over_3.6_angstrom_from_the_semiconductors": 29, "structure_from_the_learned_potential": {"lattice_angstrom": [[0.0, 5.226, 0.0], [-9.716, 0.0, 0.0], [4.471, 1.045, 31.645]], "species": ["H", "H", "H", "H", "H", "V", "V", "V", "V", "H", "V", "V", "V", "V", "H", "O", "V", "V", "V", "H", "V", "O", "O", "O", "Zn", "O", "O", "Zn", "Zn", "Zn", "O", "Zn", "Zn", "O", "O", "O", "Zn", "Zn", "O", "Zn", "O", "Zn", "O", "Zn", "O", "Zn", "O", "Zn", "O", "Zn", "O", "Zn", "O", "Zn", "O", "Zn", "O", "Zn", "O", "Zn", "O", "Zn", "O", "Zn", "O", "Zn", "O", "Zn", "O", "Zn", "O", "Zn", "O", "Zn", "O", "Zn", "O", "Zn", "O", "Zn", "O", "Zn", "O", "Zn", "O", "Zn", "Zn", "O", "Zn", "O", "O", "O", "O", "Zn", "Zn", "O", "Zn", "Zn", "Zn", "O", "H", "O", "H", "V", "H", "V", "V", "V", "O", "V", "V", "V", "V", "H", "H", "H", "H", "V", "V", "V", "V", "V", "V", "V", "V", "H", "H", "H", "H", "V", "V", "V", "V", "V", "V", "V", "V", "H", "H", "H", "H", "V", "V", "V", "V", "V", "V", "V", "V"], "cartesian_positions_angstrom": [[-7.483, 4.252, -12.976], [-2.726, 1.937, -12.843], [-0.626, 1.262, -12.597], [-5.193, 2.742, -12.613], [-0.877, 4.48, -12.452], [-3.89, 3.857, -12.224], [-6.181, -0.016, -12.207], [-8.563, 1.396, -12.149], [-1.335, 2.812, -11.99], [-2.428, 4.469, -11.296], [-8.132, 3.706, -11.15], [-3.441, 0.942, -11.029], [-5.77, 2.213, -10.96], [-0.738, 0.252, -10.877], [-0.159, 3.798, -10.745], [-1.848, 1.906, -10.267], [-5.418, 4.813, -10.037], [-7.927, 0.783, -9.911], [-3.071, 3.514, -9.883], [-4.814, 3.144, -9.693], [-0.097, 2.53, -9.522], [-3.66, 0.065, -9.313], [-6.2, 1.142, -9.217], [-9.676, 0.648, -9.119], [-7.216, 3.25, -8.988], [-3.19, 3.175, -7.721], [-0.018, 3.131, -7.667], [-3.244, 5.162, -7.383], [-0.017, 5.092, -7.332], [-6.443, 0.129, -7.283], [-6.503, 3.373, -7.2], [-4.766, 2.659, -6.618], [-1.688, 2.552, -6.621], [-1.63, 0.575, -6.533], [-8.143, 0.634, -6.503], [-4.798, 0.684, -6.483], [-8.168, 2.591, -6.463], [-4.852, -0.013, -4.614], [-4.839, 3.241, -4.712], [-1.625, -0.026, -4.62], [-1.614, 3.213, -4.766], [-8.096, -0.004, -4.597], [-8.116, 3.255, -4.656], [-6.478, 2.62, -3.74], [-6.478, 0.64, -3.74], [-3.239, 2.62, -3.74], [-3.239, 0.64, -3.74], [0.0, 2.62, -3.74], [0.0, 0.64, -3.74], [-3.239, 0.008, -1.87], [-3.239, 3.253, -1.87], [0.0, 0.008, -1.87], [0.0, 3.253, -1.87], [-6.478, 0.008, -1.87], [-6.478, 3.253, -1.87], [-4.858, 2.62, -0.935], [-4.858, 0.64, -0.935], [-1.619, 2.62, -0.935], [-1.619, 0.64, -0.935], [-8.097, 2.62, -0.935], [-8.097, 0.64, -0.935], [-1.619, 0.008, 0.935], [-1.619, 3.253, 0.935], [-8.097, 0.008, 0.935], [-8.097, 3.253, 0.935], [-4.858, 0.008, 0.935], [-4.858, 3.253, 0.935], [-3.239, 2.62, 1.87], [-3.239, 0.64, 1.87], [0.0, 2.62, 1.87], [0.0, 0.64, 1.87], [-6.478, 2.62, 1.87], [-6.478, 0.64, 1.87], [0.0, 0.008, 3.74], [0.0, 3.253, 3.74], [-6.478, 0.008, 3.74], [-6.478, 3.253, 3.74], [-3.239, 0.008, 3.74], [-3.239, 3.253, 3.74], [-1.621, 2.612, 4.658], [-1.622, 0.623, 4.744], [-8.094, 2.633, 4.644], [-8.098, 0.665, 4.612], [-4.868, 2.617, 4.652], [-4.843, 0.635, 4.679], [-8.046, 5.228, 6.414], [-4.791, 5.208, 6.514], [-8.119, 3.268, 6.524], [-1.62, 5.225, 6.613], [-4.899, 3.233, 6.54], [-1.682, 3.233, 6.588], [-6.443, 0.702, 7.342], [-9.648, 0.705, 7.404], [-3.305, 2.547, 7.4], [-0.028, 2.7, 7.442], [-3.226, 0.516, 7.641], [-6.535, 2.703, 7.627], [-6.29, 4.894, 9.007], [-8.726, 0.569, 9.076], [-3.844, 2.295, 9.328], [-4.604, 4.392, 9.515], [0.004, 3.103, 9.454], [-2.398, 4.144, 9.614], [-3.405, 0.456, 9.678], [-7.262, 1.795, 9.835], [-5.539, 2.217, 10.182], [-7.936, 3.439, 10.245], [-0.825, 4.619, 10.364], [-1.806, 1.16, 10.49], [-2.924, 2.916, 10.956], [-5.141, 4.524, 11.204], [-0.218, 2.03, 11.176], [-7.605, 0.611, 11.258], [-5.889, 0.954, 11.542], [-8.299, 2.241, 11.734], [-1.244, 3.533, 11.753], [-3.938, 0.174, 12.199], [-2.189, 0.526, 12.381], [-4.634, 1.852, 12.453], [-6.99, 3.206, 12.517], [-9.45, 4.505, 12.495], [-6.64, 0.315, 13.589], [-9.087, 1.642, 13.56], [-1.806, 2.907, 13.488], [-4.184, 4.187, 13.532], [-7.722, 2.611, 14.305], [-0.45, 3.88, 14.271], [-2.869, 5.226, 14.215], [-5.321, 1.307, 14.364], [-8.44, 4.229, 14.804], [-1.183, 0.289, 14.763], [-3.588, 1.597, 14.787], [-6.008, 2.929, 14.825], [-5.668, 5.327, 15.893], [-8.105, 1.399, 15.877], [-0.853, 2.677, 15.83], [-3.254, 3.984, 15.851], [-6.787, 2.395, 16.686], [-9.174, 3.631, 16.582], [-1.909, 4.948, 16.619], [-4.376, 1.135, 16.664], [-7.492, 4.031, 17.152], [-0.189, 5.281, 17.072], [-2.641, 1.36, 17.097], [-5.062, 2.757, 17.159], [-4.707, 5.164, 18.185], [-7.233, 1.255, 18.188], [-9.617, 2.411, 18.184], [-2.268, 3.737, 18.176]]}, "structure_relaxed_in_r2scan": {"lattice_angstrom": [[0.0, 5.226, 0.0], [-9.716, 0.0, 0.0], [4.35, 1.011, 31.69]], "species": ["H", "H", "H", "H", "H", "V", "V", "V", "V", "H", "V", "V", "V", "V", "H", "O", "V", "V", "V", "H", "V", "O", "O", "O", "Zn", "O", "O", "Zn", "Zn", "Zn", "O", "Zn", "Zn", "O", "O", "O", "Zn", "Zn", "O", "Zn", "O", "Zn", "O", "Zn", "O", "Zn", "O", "Zn", "O", "Zn", "O", "Zn", "O", "Zn", "O", "Zn", "O", "Zn", "O", "Zn", "O", "Zn", "O", "Zn", "O", "Zn", "O", "Zn", "O", "Zn", "O", "Zn", "O", "Zn", "O", "Zn", "O", "Zn", "O", "Zn", "O", "Zn", "O", "Zn", "O", "Zn", "Zn", "O", "Zn", "O", "O", "O", "O", "Zn", "Zn", "O", "Zn", "Zn", "Zn", "O", "H", "O", "H", "V", "H", "V", "V", "V", "O", "V", "V", "V", "V", "H", "H", "H", "H", "V", "V", "V", "V", "V", "V", "V", "V", "H", "H", "H", "H", "V", "V", "V", "V", "V", "V", "V", "V", "H", "H", "H", "H", "V", "V", "V", "V", "V", "V", "V", "V"], "cartesian_positions_angstrom": [[-7.416, 4.332, -12.977], [-2.644, 2.012, -12.833], [-0.497, 1.298, -12.747], [-5.118, 2.793, -12.643], [-0.771, 4.495, -12.455], [-3.779, 3.896, -12.268], [-6.077, 0.016, -12.231], [-8.476, 1.4, -12.164], [-1.201, 2.832, -12.035], [-2.36, 4.573, -11.312], [-8.053, 3.742, -11.159], [-3.382, 1.008, -11.05], [-5.703, 2.284, -11.0], [-0.682, 0.259, -10.924], [-0.1, 3.819, -10.779], [-1.804, 1.935, -10.294], [-5.39, 4.83, -10.06], [-7.891, 0.805, -9.912], [-3.02, 3.518, -9.944], [-4.782, 3.164, -9.696], [-0.065, 2.567, -9.572], [-3.647, 0.085, -9.356], [-6.17, 1.16, -9.251], [-9.627, 0.691, -9.12], [-7.19, 3.275, -8.984], [-3.178, 3.211, -7.702], [-0.03, 3.161, -7.657], [-3.235, 5.198, -7.434], [-0.023, 5.112, -7.356], [-6.437, 0.128, -7.298], [-6.502, 3.372, -7.187], [-4.753, 2.668, -6.625], [-1.676, 2.575, -6.627], [-1.632, 0.596, -6.536], [-8.131, 0.648, -6.505], [-4.792, 0.689, -6.492], [-8.184, 2.608, -6.477], [-4.851, -0.009, -4.636], [-4.839, 3.245, -4.7], [-1.627, -0.017, -4.641], [-1.613, 3.224, -4.752], [-8.095, 0.001, -4.619], [-8.119, 3.259, -4.649], [-6.478, 2.62, -3.74], [-6.478, 0.64, -3.74], [-3.239, 2.62, -3.74], [-3.239, 0.64, -3.74], [0.0, 2.62, -3.74], [0.0, 0.64, -3.74], [-3.239, 0.008, -1.87], [-3.239, 3.253, -1.87], [0.0, 0.008, -1.87], [0.0, 3.253, -1.87], [-6.478, 0.008, -1.87], [-6.478, 3.253, -1.87], [-4.858, 2.62, -0.935], [-4.858, 0.64, -0.935], [-1.619, 2.62, -0.935], [-1.619, 0.64, -0.935], [-8.097, 2.62, -0.935], [-8.097, 0.64, -0.935], [-1.619, 0.008, 0.935], [-1.619, 3.253, 0.935], [-8.097, 0.008, 0.935], [-8.097, 3.253, 0.935], [-4.858, 0.008, 0.935], [-4.858, 3.253, 0.935], [-3.239, 2.62, 1.87], [-3.239, 0.64, 1.87], [0.0, 2.62, 1.87], [0.0, 0.64, 1.87], [-6.478, 2.62, 1.87], [-6.478, 0.64, 1.87], [0.0, 0.008, 3.74], [0.0, 3.253, 3.74], [-6.478, 0.008, 3.74], [-6.478, 3.253, 3.74], [-3.239, 0.008, 3.74], [-3.239, 3.253, 3.74], [-1.623, 2.616, 4.672], [-1.622, 0.628, 4.743], [-8.092, 2.629, 4.658], [-8.097, 0.662, 4.612], [-4.87, 2.626, 4.674], [-4.842, 0.648, 4.668], [-8.031, 5.236, 6.427], [-4.782, 5.231, 6.513], [-8.133, 3.278, 6.516], [-1.626, 5.235, 6.628], [-4.902, 3.256, 6.546], [-1.698, 3.245, 6.592], [-6.424, 0.733, 7.323], [-9.652, 0.711, 7.418], [-3.319, 2.567, 7.434], [-0.039, 2.704, 7.441], [-3.23, 0.542, 7.654], [-6.55, 2.721, 7.638], [-6.26, 4.916, 9.012], [-8.673, 0.573, 9.051], [-3.825, 2.343, 9.367], [-4.556, 4.426, 9.59], [-0.012, 3.08, 9.42], [-2.384, 4.186, 9.557], [-3.379, 0.518, 9.721], [-7.264, 1.803, 9.86], [-5.527, 2.216, 10.212], [-7.923, 3.454, 10.27], [-0.791, 4.574, 10.339], [-1.736, 1.118, 10.449], [-2.978, 3.114, 11.016], [-5.156, 4.606, 11.238], [-0.28, 2.059, 11.19], [-7.664, 0.654, 11.269], [-5.977, 1.028, 11.665], [-8.372, 2.302, 11.763], [-1.535, 4.066, 11.941], [-4.004, 0.236, 12.312], [-2.245, 0.547, 12.364], [-4.663, 1.918, 12.477], [-7.027, 3.228, 12.521], [-9.467, 4.501, 12.531], [-6.723, 0.367, 13.602], [-9.177, 1.697, 13.568], [-1.9, 2.952, 13.48], [-4.268, 4.232, 13.582], [-7.491, 2.069, 14.127], [-0.237, 3.389, 14.118], [-2.889, 5.188, 14.252], [-5.311, 1.277, 14.32], [-8.481, 4.245, 14.834], [-1.209, 0.302, 14.761], [-3.602, 1.619, 14.826], [-6.057, 2.956, 14.845], [-5.724, 5.383, 15.913], [-8.169, 1.455, 15.901], [-0.91, 2.734, 15.854], [-3.306, 4.04, 15.873], [-6.502, 1.863, 16.475], [-8.933, 3.15, 16.423], [-1.632, 4.43, 16.401], [-4.357, 1.1, 16.658], [-7.52, 4.05, 17.163], [-0.209, 5.323, 17.072], [-2.64, 1.373, 17.11], [-5.078, 2.775, 17.161], [-4.733, 5.162, 18.192], [-7.227, 1.265, 18.224], [-9.624, 2.444, 18.185], [-2.3, 3.758, 18.178]]}}, {"contact_face": "(111)", "contact_strains_percent": [1.5, -3.0], "area_angstrom2": 67.7, "formula": "H38O65V70Zn63", "electron_barrier_eV": -0.09, "hole_barrier_eV": 2.59, "interface_energy_J_per_m2": 0.32, "k_mesh": [4, 4, 1], "largest_force_eV_per_angstrom": 0.058, "relaxation_settled": true, "thickest_mixed_layer_angstrom": 1.3, "contact_atoms": 108, "contact_atoms_over_3.6_angstrom_from_the_semiconductors": 61, "structure_from_the_learned_potential": {"lattice_angstrom": [[6.478, 5.226, 0.0], [-6.478, 5.226, 0.0], [-5.093, -0.348, 37.565]], "species": ["H", "H", "H", "H", "H", "V", "V", "V", "V", "V", "V", "V", "V", "V", "V", "H", "H", "H", "H", "H", "V", "V", "V", "V", "V", "V", "V", "V", "V", "V", "H", "O", "H", "O", "O", "O", "Zn", "Zn", "Zn", "Zn", "Zn", "Zn", "Zn", "Zn", "O", "O", "O", "O", "O", "O", "O", "O", "Zn", "Zn", "Zn", "Zn", "Zn", "O", "Zn", "O", "Zn", "O", "Zn", "O", "Zn", "O", "Zn", "O", "Zn", "O", "Zn", "O", "Zn", "O", "Zn", "O", "Zn", "O", "Zn", "O", "Zn", "O", "Zn", "O", "Zn", "O", "Zn", "O", "Zn", "O", "Zn", "O", "Zn", "O", "Zn", "O", "Zn", "O", "Zn", "O", "Zn", "O", "Zn", "O", "Zn", "O", "Zn", "O", "Zn", "O", "Zn", "O", "Zn", "O", "Zn", "O", "Zn", "O", "Zn", "O", "Zn", "Zn", "Zn", "Zn", "O", "O", "O", "O", "O", "O", "O", "O", "Zn", "Zn", "Zn", "Zn", "Zn", "Zn", "Zn", "Zn", "O", "O", "O", "O", "O", "O", "O", "O", "Zn", "Zn", "Zn", "Zn", "H", "Zn", "Zn", "Zn", "O", "O", "O", "O", "O", "H", "H", "V", "V", "V", "V", "V", "V", "V", "V", "V", "V", "H", "H", "H", "H", "H", "H", "H", "H", "V", "V", "V", "V", "V", "V", "V", "V", "V", "V", "H", "H", "H", "H", "H", "V", "V", "V", "V", "V", "V", "V", "V", "V", "V", "H", "H", "H", "H", "H", "V", "V", "V", "V", "V", "V", "V", "V", "V", "V", "H", "H", "H", "H", "H", "V", "V", "V", "V", "V", "V", "V", "V", "V", "V"], "cartesian_positions_angstrom": [[0.719, 4.207, -13.521], [-4.439, 4.187, -13.533], [-1.832, 4.19, -13.51], [-0.594, 9.437, -13.545], [3.33, 4.165, -13.517], [-1.345, 7.852, -13.143], [1.262, 7.85, -13.122], [-2.654, 2.65, -13.124], [-0.045, 2.651, -13.112], [2.543, 2.616, -13.103], [4.557, 5.398, -13.097], [-5.795, 5.377, -13.063], [1.987, 5.368, -13.032], [-3.198, 5.362, -13.004], [-0.599, 5.39, -12.996], [1.016, 8.209, -11.378], [-1.358, 8.063, -11.371], [-0.083, 2.988, -11.35], [2.473, 2.843, -11.335], [-2.618, 2.829, -11.334], [-1.048, 1.476, -10.995], [-0.181, 9.471, -10.985], [0.241, 6.565, -10.96], [2.866, 6.496, -10.951], [3.798, 4.08, -10.938], [-2.366, 6.528, -10.886], [1.511, 1.316, -10.864], [-1.381, 4.165, -10.813], [-4.035, 4.029, -10.814], [1.246, 4.127, -10.792], [5.054, 5.144, -10.051], [-5.347, 4.961, -9.754], [2.165, 7.667, -9.752], [-0.034, 5.113, -9.662], [2.635, 5.002, -9.658], [-2.721, 4.984, -9.656], [-0.975, 7.94, -9.037], [2.783, 2.54, -8.97], [-2.513, 2.459, -8.968], [0.092, 2.464, -8.944], [0.065, 10.438, -7.64], [-3.192, 5.178, -7.608], [0.003, 5.22, -7.583], [3.202, 5.217, -7.572], [-0.078, 8.484, -7.413], [-3.189, 3.222, -7.335], [3.206, 3.275, -7.247], [0.011, 3.286, -7.206], [4.876, 5.81, -6.669], [-4.817, 5.793, -6.637], [-1.609, 5.848, -6.629], [1.602, 5.87, -6.649], [1.588, 7.844, -6.575], [-1.642, 7.805, -6.399], [1.609, 2.534, -6.366], [-1.605, 2.55, -6.374], [1.617, 5.271, -4.702], [1.621, 3.29, -4.603], [-1.616, 5.252, -4.681], [-1.622, 3.28, -4.606], [4.857, 5.25, -4.686], [-1.617, 8.506, -4.62], [-4.855, 5.205, -4.67], [1.613, 8.457, -4.707], [0.0, 2.62, -3.74], [0.0, 0.64, -3.74], [-3.239, 2.62, -3.74], [3.239, 5.866, -3.74], [3.239, 2.62, -3.74], [-3.239, 5.866, -3.74], [0.0, 7.846, -3.74], [0.0, 5.866, -3.74], [3.239, 5.233, -1.87], [3.239, 3.253, -1.87], [0.0, 5.233, -1.87], [0.0, 3.253, -1.87], [0.0, 0.008, -1.87], [0.0, 8.479, -1.87], [-3.239, 5.233, -1.87], [-3.239, 3.253, -1.87], [1.619, 2.62, -0.935], [-4.858, 5.866, -0.935], [-1.619, 2.62, -0.935], [4.858, 5.866, -0.935], [-1.619, 7.846, -0.935], [-1.619, 5.866, -0.935], [1.619, 7.846, -0.935], [1.619, 5.866, -0.935], [4.858, 5.233, 0.935], [-1.619, 8.479, 0.935], [1.619, 5.233, 0.935], [1.619, 3.253, 0.935], [-4.858, 5.233, 0.935], [1.619, 8.479, 0.935], [-1.619, 5.233, 0.935], [-1.619, 3.253, 0.935], [3.239, 2.62, 1.87], [-3.239, 5.866, 1.87], [0.0, 2.62, 1.87], [0.0, 0.64, 1.87], [0.0, 7.846, 1.87], [0.0, 5.866, 1.87], [-3.239, 2.62, 1.87], [3.239, 5.866, 1.87], [0.0, 0.008, 3.74], [0.0, 8.479, 3.74], [3.239, 5.233, 3.74], [3.239, 3.253, 3.74], [-3.239, 5.233, 3.74], [-3.239, 3.253, 3.74], [0.0, 5.233, 3.74], [0.0, 3.253, 3.74], [-1.617, 7.85, 4.666], [-1.625, 5.871, 4.662], [1.619, 2.615, 4.656], [-4.859, 5.862, 4.679], [1.62, 7.858, 4.675], [1.619, 5.881, 4.641], [-1.622, 2.626, 4.669], [4.864, 5.872, 4.663], [1.622, 5.198, 6.451], [-1.646, 5.198, 6.482], [4.888, 5.198, 6.481], [-4.861, 5.193, 6.504], [1.618, 3.22, 6.57], [-1.612, 8.447, 6.584], [-1.627, 3.221, 6.59], [1.624, 8.446, 6.598], [-0.005, 5.843, 7.356], [3.249, 5.846, 7.358], [-3.252, 5.822, 7.463], [0.012, 0.596, 7.471], [-3.239, 7.796, 7.469], [-0.001, 2.572, 7.477], [0.004, 7.812, 7.515], [3.237, 7.814, 7.529], [0.031, 5.12, 9.126], [3.221, 5.13, 9.127], [-3.182, 5.108, 9.253], [-0.052, 10.351, 9.268], [3.224, 3.167, 9.406], [0.017, 3.158, 9.418], [-0.013, 8.412, 9.461], [-3.231, 3.171, 9.489], [1.625, 5.88, 9.987], [-1.566, 5.807, 10.074], [4.811, 5.809, 10.105], [-4.85, 5.786, 10.191], [-1.635, 7.762, 10.364], [1.622, 2.591, 10.393], [-1.595, 2.54, 10.421], [1.605, 7.808, 10.444], [-4.82, 5.471, 11.11], [1.586, 5.154, 11.761], [4.172, 5.164, 11.769], [-1.02, 5.133, 11.769], [-2.044, 7.786, 12.401], [1.787, 2.512, 12.41], [-0.825, 2.524, 12.423], [0.568, 7.865, 12.452], [3.087, 7.816, 12.497], [-3.805, 5.175, 12.841], [0.156, 10.375, 12.874], [0.529, 3.523, 13.538], [3.124, 3.499, 13.538], [-0.74, 8.797, 13.567], [1.854, 8.821, 13.604], [-2.053, 3.5, 13.603], [-2.458, 6.285, 13.674], [0.234, 6.377, 13.694], [-5.001, 6.271, 13.696], [2.827, 6.335, 13.726], [-1.025, 1.069, 13.731], [-0.782, 4.828, 14.052], [1.822, 4.794, 14.059], [4.375, 4.829, 14.068], [1.813, 9.04, 15.377], [0.55, 3.767, 15.367], [-2.102, 3.812, 15.375], [3.165, 3.742, 15.374], [-0.714, 8.977, 15.38], [-1.564, 7.444, 15.769], [1.04, 7.474, 15.777], [2.332, 2.216, 15.78], [-0.242, 2.217, 15.785], [3.647, 7.464, 15.79], [-0.808, 4.983, 15.834], [-3.402, 5.013, 15.837], [-5.972, 5.006, 15.854], [1.806, 4.982, 15.85], [4.403, 4.978, 15.861], [2.197, 2.498, 17.567], [-0.397, 2.5, 17.572], [-1.69, 7.72, 17.556], [0.893, 7.733, 17.566], [3.479, 7.737, 17.576], [2.756, 6.154, 17.954], [0.161, 6.153, 17.944], [5.345, 6.154, 17.968], [-5.023, 6.156, 17.962], [-2.431, 6.15, 17.948], [0.869, 3.692, 17.99], [-1.724, 3.689, 17.995], [3.461, 3.686, 17.998], [-0.433, 8.914, 18.005], [-4.32, 3.694, 18.001], [1.312, 1.201, 19.744], [5.194, 6.431, 19.746], [-2.57, 6.423, 19.732], [0.015, 6.429, 19.724], [2.601, 6.433, 19.73], [1.85, 4.86, 20.118], [-0.745, 4.859, 20.112], [4.44, 4.859, 20.127], [0.552, 10.081, 20.127], [-3.336, 4.856, 20.119], [-0.022, 2.397, 20.168], [-2.617, 2.396, 20.174], [2.57, 2.396, 20.159], [-1.319, 7.623, 20.16], [1.269, 7.621, 20.171], [0.43, 10.358, 21.913], [4.309, 5.132, 21.912], [-3.465, 5.13, 21.907], [-0.878, 5.137, 21.904], [1.703, 5.147, 21.9], [0.951, 3.565, 22.265], [-1.647, 3.564, 22.275], [3.541, 3.562, 22.281], [-0.351, 8.797, 22.289], [2.241, 8.79, 22.29], [-0.913, 1.101, 22.352], [2.97, 6.327, 22.352], [-4.797, 6.335, 22.346], [-2.216, 6.337, 22.328], [0.373, 6.345, 22.328]]}, "structure_relaxed_in_r2scan": {"lattice_angstrom": [[6.478, 5.226, 0.0], [-6.478, 5.226, 0.0], [-5.305, -0.416, 37.513]], "species": ["H", "H", "H", "H", "H", "V", "V", "V", "V", "V", "V", "V", "V", "V", "V", "H", "H", "H", "H", "H", "V", "V", "V", "V", "V", "V", "V", "V", "V", "V", "H", "O", "H", "O", "O", "O", "Zn", "Zn", "Zn", "Zn", "Zn", "Zn", "Zn", "Zn", "O", "O", "O", "O", "O", "O", "O", "O", "Zn", "Zn", "Zn", "Zn", "Zn", "O", "Zn", "O", "Zn", "O", "Zn", "O", "Zn", "O", "Zn", "O", "Zn", "O", "Zn", "O", "Zn", "O", "Zn", "O", "Zn", "O", "Zn", "O", "Zn", "O", "Zn", "O", "Zn", "O", "Zn", "O", "Zn", "O", "Zn", "O", "Zn", "O", "Zn", "O", "Zn", "O", "Zn", "O", "Zn", "O", "Zn", "O", "Zn", "O", "Zn", "O", "Zn", "O", "Zn", "O", "Zn", "O", "Zn", "O", "Zn", "O", "Zn", "O", "Zn", "Zn", "Zn", "Zn", "O", "O", "O", "O", "O", "O", "O", "O", "Zn", "Zn", "Zn", "Zn", "Zn", "Zn", "Zn", "Zn", "O", "O", "O", "O", "O", "O", "O", "O", "Zn", "Zn", "Zn", "Zn", "H", "Zn", "Zn", "Zn", "O", "O", "O", "O", "O", "H", "H", "V", "V", "V", "V", "V", "V", "V", "V", "V", "V", "H", "H", "H", "H", "H", "H", "H", "H", "V", "V", "V", "V", "V", "V", "V", "V", "V", "V", "H", "H", "H", "H", "H", "V", "V", "V", "V", "V", "V", "V", "V", "V", "V", "H", "H", "H", "H", "H", "V", "V", "V", "V", "V", "V", "V", "V", "V", "V", "H", "H", "H", "H", "H", "V", "V", "V", "V", "V", "V", "V", "V", "V", "V"], "cartesian_positions_angstrom": [[0.798, 4.212, -13.483], [-4.392, 4.217, -13.496], [-1.79, 4.224, -13.473], [-0.519, 9.451, -13.489], [3.404, 4.183, -13.479], [-1.275, 7.871, -13.128], [1.328, 7.865, -13.105], [-2.576, 2.656, -13.111], [0.026, 2.648, -13.098], [2.61, 2.631, -13.094], [4.624, 5.422, -13.108], [-5.734, 5.394, -13.039], [2.063, 5.398, -13.063], [-3.133, 5.385, -12.998], [-0.526, 5.404, -13.014], [1.085, 8.127, -11.328], [-1.42, 8.091, -11.354], [-0.064, 2.943, -11.3], [2.455, 2.849, -11.307], [-2.609, 2.826, -11.286], [-1.08, 1.447, -10.95], [-0.157, 9.402, -11.018], [0.239, 6.512, -10.946], [2.874, 6.492, -10.944], [3.783, 4.093, -10.968], [-2.344, 6.523, -10.874], [1.484, 1.294, -10.843], [-1.373, 4.144, -10.856], [-4.003, 4.031, -10.868], [1.24, 4.131, -10.846], [5.096, 5.049, -10.043], [-5.324, 4.901, -9.783], [2.218, 7.673, -9.726], [-0.033, 5.052, -9.669], [2.645, 4.95, -9.653], [-2.706, 4.968, -9.667], [-0.952, 7.918, -9.056], [2.772, 2.596, -8.98], [-2.504, 2.45, -8.952], [0.089, 2.45, -8.917], [0.023, 10.506, -7.682], [-3.205, 5.196, -7.638], [-0.014, 5.25, -7.598], [3.185, 5.244, -7.565], [-0.115, 8.546, -7.421], [-3.192, 3.25, -7.336], [3.166, 3.309, -7.232], [-0.008, 3.332, -7.196], [4.836, 5.832, -6.622], [-4.824, 5.809, -6.638], [-1.626, 5.886, -6.636], [1.578, 5.914, -6.649], [1.562, 7.893, -6.603], [-1.668, 7.849, -6.414], [1.581, 2.548, -6.367], [-1.616, 2.57, -6.37], [1.616, 5.281, -4.728], [1.619, 3.3, -4.588], [-1.616, 5.263, -4.711], [-1.623, 3.295, -4.587], [4.856, 5.246, -4.7], [-1.619, 8.502, -4.605], [-4.854, 5.208, -4.701], [1.612, 8.462, -4.698], [0.0, 2.62, -3.74], [0.0, 0.64, -3.74], [-3.239, 2.62, -3.74], [3.239, 5.866, -3.74], [3.239, 2.62, -3.74], [-3.239, 5.866, -3.74], [0.0, 7.846, -3.74], [0.0, 5.866, -3.74], [3.239, 5.233, -1.87], [3.239, 3.253, -1.87], [0.0, 5.233, -1.87], [0.0, 3.253, -1.87], [0.0, 0.008, -1.87], [0.0, 8.479, -1.87], [-3.239, 5.233, -1.87], [-3.239, 3.253, -1.87], [1.619, 2.62, -0.935], [-4.858, 5.866, -0.935], [-1.619, 2.62, -0.935], [4.858, 5.866, -0.935], [-1.619, 7.846, -0.935], [-1.619, 5.866, -0.935], [1.619, 7.846, -0.935], [1.619, 5.866, -0.935], [4.858, 5.233, 0.935], [-1.619, 8.479, 0.935], [1.619, 5.233, 0.935], [1.619, 3.253, 0.935], [-4.858, 5.233, 0.935], [1.619, 8.479, 0.935], [-1.619, 5.233, 0.935], [-1.619, 3.253, 0.935], [3.239, 2.62, 1.87], [-3.239, 5.866, 1.87], [0.0, 2.62, 1.87], [0.0, 0.64, 1.87], [0.0, 7.846, 1.87], [0.0, 5.866, 1.87], [-3.239, 2.62, 1.87], [3.239, 5.866, 1.87], [0.0, 0.008, 3.74], [0.0, 8.479, 3.74], [3.239, 5.233, 3.74], [3.239, 3.253, 3.74], [-3.239, 5.233, 3.74], [-3.239, 3.253, 3.74], [0.0, 5.233, 3.74], [0.0, 3.253, 3.74], [-1.617, 7.846, 4.679], [-1.626, 5.867, 4.658], [1.619, 2.613, 4.672], [-4.858, 5.859, 4.676], [1.621, 7.855, 4.688], [1.621, 5.878, 4.633], [-1.623, 2.624, 4.687], [4.866, 5.87, 4.658], [1.636, 5.192, 6.454], [-1.642, 5.193, 6.491], [4.9, 5.194, 6.488], [-4.852, 5.188, 6.513], [1.622, 3.212, 6.576], [-1.61, 8.441, 6.584], [-1.624, 3.214, 6.599], [1.632, 8.44, 6.598], [0.006, 5.837, 7.338], [3.26, 5.84, 7.349], [-3.247, 5.814, 7.468], [0.022, 0.591, 7.472], [-3.234, 7.789, 7.498], [0.001, 2.564, 7.51], [0.012, 7.801, 7.531], [3.239, 7.803, 7.564], [0.06, 5.115, 9.12], [3.249, 5.135, 9.137], [-3.169, 5.091, 9.273], [-0.029, 10.342, 9.286], [3.233, 3.167, 9.418], [0.027, 3.154, 9.437], [-0.007, 8.402, 9.449], [-3.228, 3.156, 9.506], [1.647, 5.889, 9.958], [-1.536, 5.793, 10.042], [4.836, 5.814, 10.1], [-4.832, 5.768, 10.208], [-1.625, 7.738, 10.368], [1.633, 2.57, 10.407], [-1.591, 2.541, 10.474], [1.6, 7.806, 10.499], [-4.788, 5.47, 11.138], [1.635, 5.172, 11.744], [4.235, 5.172, 11.783], [-1.005, 5.164, 11.775], [-1.976, 7.896, 12.362], [1.827, 2.592, 12.387], [-0.799, 2.65, 12.399], [0.643, 7.963, 12.394], [3.143, 7.903, 12.486], [-3.805, 5.25, 12.771], [0.178, 10.457, 12.816], [0.592, 3.542, 13.587], [3.187, 3.504, 13.569], [-0.653, 8.855, 13.579], [1.919, 8.879, 13.625], [-2.007, 3.564, 13.639], [-2.401, 6.306, 13.656], [0.292, 6.437, 13.636], [-4.954, 6.306, 13.686], [2.886, 6.399, 13.687], [-0.969, 1.128, 13.722], [-0.683, 4.836, 14.014], [1.916, 4.781, 14.006], [4.479, 4.819, 14.024], [1.875, 9.036, 15.422], [0.598, 3.782, 15.433], [-2.03, 3.813, 15.446], [3.217, 3.755, 15.425], [-0.652, 8.978, 15.411], [-1.553, 7.477, 15.775], [1.039, 7.506, 15.773], [2.344, 2.245, 15.794], [-0.242, 2.25, 15.797], [3.635, 7.496, 15.792], [-0.791, 5.036, 15.818], [-3.384, 5.046, 15.814], [-5.949, 5.035, 15.842], [1.822, 5.027, 15.82], [4.424, 5.017, 15.841], [2.225, 2.502, 17.625], [-0.359, 2.497, 17.635], [-1.654, 7.721, 17.605], [0.943, 7.716, 17.617], [3.528, 7.719, 17.637], [2.708, 6.172, 17.928], [0.119, 6.177, 17.93], [5.304, 6.172, 17.936], [-5.054, 6.175, 17.938], [-2.465, 6.176, 17.938], [0.867, 3.739, 17.961], [-1.725, 3.734, 17.961], [3.461, 3.726, 17.967], [-0.424, 8.947, 17.976], [-4.315, 3.73, 17.972], [1.286, 1.181, 19.768], [5.171, 6.408, 19.762], [-2.596, 6.405, 19.765], [-0.001, 6.408, 19.757], [2.588, 6.403, 19.756], [1.779, 4.852, 20.091], [-0.81, 4.857, 20.095], [4.372, 4.85, 20.094], [0.485, 10.074, 20.099], [-3.401, 4.851, 20.098], [-0.07, 2.408, 20.12], [-2.659, 2.408, 20.126], [2.521, 2.41, 20.117], [-1.363, 7.634, 20.12], [1.233, 7.63, 20.133], [0.346, 10.314, 21.92], [4.227, 5.089, 21.911], [-3.542, 5.091, 21.92], [-0.945, 5.091, 21.925], [1.646, 5.092, 21.92], [0.842, 3.527, 22.235], [-1.745, 3.527, 22.234], [3.434, 3.523, 22.249], [-0.454, 8.753, 22.255], [2.144, 8.751, 22.249], [-1.009, 1.074, 22.314], [2.883, 6.312, 22.313], [-4.898, 6.31, 22.302], [-2.309, 6.315, 22.292], [0.289, 6.314, 22.301]]}}, {"contact_face": "(111)", "contact_strains_percent": [-1.0, -6.8], "area_angstrom2": 50.8, "formula": "H23O49V48Zn47", "electron_barrier_eV": -0.18, "hole_barrier_eV": 2.68, "interface_energy_J_per_m2": 0.37, "rough_electron_barriers_at_the_semiconductors_upper_and_lower_faces_from_the_field_in_its_middle_eV": [-0.08, -0.28], "k_mesh": [6, 4, 1], "largest_force_eV_per_angstrom": 0.192, "relaxation_settled": true, "thickest_mixed_layer_angstrom": 1.6, "contact_atoms": 71, "contact_atoms_over_3.6_angstrom_from_the_semiconductors": 34, "structure_from_the_learned_potential": {"lattice_angstrom": [[0.0, 5.226, 0.0], [-9.716, 0.0, 0.0], [3.141, 0.187, 35.753]], "species": ["H", "H", "H", "V", "V", "V", "V", "V", "V", "V", "V", "H", "H", "H", "H", "V", "O", "V", "V", "V", "V", "V", "V", "O", "H", "V", "O", "O", "H", "Zn", "Zn", "Zn", "O", "Zn", "Zn", "O", "O", "O", "O", "O", "Zn", "Zn", "Zn", "Zn", "O", "Zn", "O", "Zn", "O", "Zn", "O", "Zn", "O", "Zn", "O", "Zn", "O", "Zn", "O", "Zn", "O", "Zn", "O", "Zn", "O", "Zn", "O", "Zn", "O", "Zn", "O", "Zn", "O", "Zn", "O", "Zn", "O", "Zn", "O", "Zn", "O", "Zn", "O", "Zn", "O", "Zn", "O", "Zn", "O", "Zn", "O", "Zn", "Zn", "Zn", "O", "O", "O", "O", "O", "O", "Zn", "Zn", "Zn", "Zn", "Zn", "Zn", "O", "O", "O", "O", "O", "O", "Zn", "Zn", "Zn", "Zn", "Zn", "Zn", "O", "O", "O", "H", "H", "V", "V", "V", "V", "V", "V", "V", "V", "H", "H", "H", "V", "V", "V", "V", "V", "V", "V", "V", "H", "H", "H", "H", "H", "V", "V", "V", "V", "V", "V", "V", "V", "H", "H", "H", "H", "V", "V", "V", "V", "V", "V", "V", "V"], "cartesian_positions_angstrom": [[-1.186, 0.772, -14.149], [-5.922, 2.161, -14.101], [-5.106, 4.874, -13.639], [-8.44, 0.205, -13.024], [-8.519, 2.844, -12.979], [-3.671, 1.663, -13.084], [-1.081, 4.675, -13.05], [-1.225, 2.127, -13.047], [-6.118, 3.531, -12.995], [-3.571, 4.217, -13.001], [-6.089, 0.909, -12.898], [-2.414, 0.547, -12.464], [-0.522, 3.296, -11.965], [-8.787, 1.505, -11.785], [-8.881, 4.365, -11.667], [-4.795, 2.702, -11.104], [-3.574, 4.238, -11.002], [-1.986, 3.157, -10.934], [-7.319, 1.752, -10.782], [-7.348, 4.348, -10.76], [-5.034, 0.217, -10.634], [-2.437, 0.613, -10.677], [-0.041, 0.519, -10.563], [-1.268, 1.841, -9.675], [-8.618, 1.617, -9.54], [-9.53, 3.178, -9.591], [-1.291, 4.537, -9.591], [-6.53, 0.407, -9.486], [-8.598, 4.678, -9.474], [-6.066, 2.994, -8.982], [-3.672, 2.047, -8.92], [-3.272, 5.142, -7.722], [-9.663, 3.201, -7.608], [-6.492, 0.099, -7.418], [-0.055, 5.152, -7.387], [-3.233, 3.203, -7.415], [-6.431, 3.343, -7.181], [-1.676, 0.575, -6.611], [-8.156, 0.64, -6.574], [-4.837, 0.634, -6.552], [-1.576, 2.556, -6.591], [-8.122, 2.613, -6.525], [-4.79, 2.591, -6.366], [-4.854, 0.024, -4.652], [-4.852, 3.286, -4.587], [-1.633, -0.005, -4.673], [-1.604, 3.23, -4.738], [-8.097, 0.005, -4.638], [-8.108, 3.252, -4.685], [-6.478, 2.62, -3.74], [-6.478, 0.64, -3.74], [-3.239, 2.62, -3.74], [-3.239, 0.64, -3.74], [0.0, 2.62, -3.74], [0.0, 0.64, -3.74], [-3.239, 0.008, -1.87], [-3.239, 3.253, -1.87], [0.0, 0.008, -1.87], [0.0, 3.253, -1.87], [-6.478, 0.008, -1.87], [-6.478, 3.253, -1.87], [-4.858, 2.62, -0.935], [-4.858, 0.64, -0.935], [-1.619, 2.62, -0.935], [-1.619, 0.64, -0.935], [-8.097, 2.62, -0.935], [-8.097, 0.64, -0.935], [-1.619, 0.008, 0.935], [-1.619, 3.253, 0.935], [-8.097, 0.008, 0.935], [-8.097, 3.253, 0.935], [-4.858, 0.008, 0.935], [-4.858, 3.253, 0.935], [-3.239, 2.62, 1.87], [-3.239, 0.64, 1.87], [0.0, 2.62, 1.87], [0.0, 0.64, 1.87], [-6.478, 2.62, 1.87], [-6.478, 0.64, 1.87], [0.0, 0.008, 3.74], [0.0, 3.253, 3.74], [-6.478, 0.008, 3.74], [-6.478, 3.253, 3.74], [-3.239, 0.008, 3.74], [-3.239, 3.253, 3.74], [-1.621, 2.627, 4.66], [-1.618, 0.653, 4.637], [-8.094, 2.625, 4.676], [-8.093, 0.645, 4.664], [-4.86, 2.624, 4.675], [-4.862, 0.643, 4.665], [-1.612, 5.205, 6.452], [-4.89, 5.196, 6.488], [-8.061, 5.202, 6.489], [-1.626, 3.232, 6.573], [-4.878, 3.216, 6.598], [-8.075, 3.222, 6.598], [-3.241, 0.616, 7.352], [-9.706, 0.631, 7.356], [-6.474, 0.59, 7.484], [-9.72, 2.599, 7.473], [-3.244, 2.581, 7.485], [-6.476, 2.566, 7.548], [-3.212, 5.123, 9.122], [-9.707, 5.182, 9.149], [-6.46, 5.117, 9.308], [-0.029, 3.229, 9.408], [-3.254, 3.164, 9.438], [-6.466, 3.139, 9.525], [-1.62, 0.669, 9.989], [-8.105, 0.636, 10.085], [-4.799, 0.504, 10.098], [-8.149, 2.612, 10.356], [-1.624, 2.614, 10.388], [-4.829, 2.442, 10.423], [-4.234, 4.851, 11.728], [-1.545, 5.257, 11.788], [-8.587, 0.205, 11.85], [-8.876, 2.576, 12.394], [-4.367, 1.799, 12.47], [-1.684, 2.66, 12.57], [-6.755, 0.889, 12.84], [-6.687, 3.615, 12.882], [-0.138, 3.996, 13.573], [-5.035, 3.204, 13.62], [-0.287, 1.528, 13.658], [-2.847, 1.337, 13.697], [-7.596, 2.286, 13.795], [-2.695, 3.913, 13.759], [-5.171, 0.645, 13.864], [-7.447, 4.889, 14.003], [-5.89, 2.147, 14.704], [-5.661, 4.466, 14.7], [-0.452, 1.563, 15.412], [-8.827, 3.179, 15.888], [-3.994, 2.147, 15.911], [-8.809, 0.561, 15.935], [-4.024, 4.754, 15.919], [-1.68, 0.173, 15.852], [-1.648, 2.787, 15.924], [-6.471, 1.327, 16.161], [-6.472, 3.925, 16.143], [-0.366, 4.352, 16.401], [-9.019, 0.596, 17.709], [-9.076, 3.132, 17.679], [-3.935, 2.264, 17.683], [-3.926, 4.883, 17.679], [-2.787, 1.044, 18.136], [-2.792, 3.655, 18.145], [-7.666, 2.266, 18.223], [-7.648, 4.877, 18.236], [-0.49, 4.377, 18.213], [-0.515, 1.764, 18.208], [-5.355, 0.44, 18.292], [-5.369, 3.048, 18.288], [-7.906, 4.798, 19.975], [-7.901, 2.196, 19.959], [-3.204, 0.789, 19.844], [-3.171, 3.421, 19.855], [-1.636, 0.122, 20.397], [-1.6, 2.753, 20.419], [-6.445, 1.35, 20.51], [-6.46, 3.93, 20.525], [-9.032, 3.43, 20.495], [-9.083, 0.81, 20.454], [-4.18, 4.691, 20.562], [-4.184, 2.084, 20.553]]}, "structure_relaxed_in_r2scan": {"lattice_angstrom": [[0.0, 5.226, 0.0], [-9.716, 0.0, 0.0], [3.245, 0.101, 35.712]], "species": ["H", "H", "H", "V", "V", "V", "V", "V", "V", "V", "V", "H", "H", "H", "H", "V", "O", "V", "V", "V", "V", "V", "V", "O", "H", "V", "O", "O", "H", "Zn", "Zn", "Zn", "O", "Zn", "Zn", "O", "O", "O", "O", "O", "Zn", "Zn", "Zn", "Zn", "O", "Zn", "O", "Zn", "O", "Zn", "O", "Zn", "O", "Zn", "O", "Zn", "O", "Zn", "O", "Zn", "O", "Zn", "O", "Zn", "O", "Zn", "O", "Zn", "O", "Zn", "O", "Zn", "O", "Zn", "O", "Zn", "O", "Zn", "O", "Zn", "O", "Zn", "O", "Zn", "O", "Zn", "O", "Zn", "O", "Zn", "O", "Zn", "Zn", "Zn", "O", "O", "O", "O", "O", "O", "Zn", "Zn", "Zn", "Zn", "Zn", "Zn", "O", "O", "O", "O", "O", "O", "Zn", "Zn", "Zn", "Zn", "Zn", "Zn", "O", "O", "O", "H", "H", "V", "V", "V", "V", "V", "V", "V", "V", "H", "H", "H", "V", "V", "V", "V", "V", "V", "V", "V", "H", "H", "H", "H", "H", "V", "V", "V", "V", "V", "V", "V", "V", "H", "H", "H", "H", "V", "V", "V", "V", "V", "V", "V", "V"], "cartesian_positions_angstrom": [[-1.181, 0.831, -14.159], [-6.018, 2.221, -14.08], [-5.142, 4.883, -13.603], [-8.505, 0.298, -13.042], [-8.571, 2.926, -13.008], [-3.718, 1.699, -13.083], [-1.149, 4.752, -13.056], [-1.282, 2.206, -13.054], [-6.171, 3.582, -12.967], [-3.604, 4.254, -12.973], [-6.145, 0.941, -12.917], [-2.476, 0.569, -12.498], [-0.602, 3.341, -11.914], [-8.855, 1.576, -11.802], [-8.948, 4.413, -11.715], [-4.794, 2.706, -11.097], [-3.646, 4.3, -10.963], [-2.093, 3.149, -10.925], [-7.358, 1.782, -10.79], [-7.408, 4.377, -10.78], [-5.094, 0.275, -10.678], [-2.444, 0.618, -10.705], [-0.04, 0.517, -10.562], [-1.272, 1.854, -9.719], [-8.61, 1.629, -9.513], [-9.54, 3.184, -9.601], [-1.344, 4.513, -9.657], [-6.555, 0.379, -9.488], [-8.658, 4.731, -9.389], [-6.1, 3.0, -8.975], [-3.722, 2.025, -8.895], [-3.216, 5.148, -7.696], [-9.671, 3.203, -7.588], [-6.457, 0.108, -7.426], [0.013, 5.172, -7.493], [-3.213, 3.213, -7.406], [-6.435, 3.364, -7.16], [-1.598, 0.572, -6.624], [-8.125, 0.651, -6.58], [-4.819, 0.65, -6.538], [-1.563, 2.556, -6.592], [-8.126, 2.625, -6.523], [-4.782, 2.618, -6.376], [-4.852, 0.024, -4.665], [-4.851, 3.287, -4.578], [-1.627, -0.006, -4.703], [-1.608, 3.228, -4.724], [-8.098, 0.01, -4.664], [-8.11, 3.259, -4.668], [-6.478, 2.62, -3.74], [-6.478, 0.64, -3.74], [-3.239, 2.62, -3.74], [-3.239, 0.64, -3.74], [0.0, 2.62, -3.74], [0.0, 0.64, -3.74], [-3.239, 0.008, -1.87], [-3.239, 3.253, -1.87], [0.0, 0.008, -1.87], [0.0, 3.253, -1.87], [-6.478, 0.008, -1.87], [-6.478, 3.253, -1.87], [-4.858, 2.62, -0.935], [-4.858, 0.64, -0.935], [-1.619, 2.62, -0.935], [-1.619, 0.64, -0.935], [-8.097, 2.62, -0.935], [-8.097, 0.64, -0.935], [-1.619, 0.008, 0.935], [-1.619, 3.253, 0.935], [-8.097, 0.008, 0.935], [-8.097, 3.253, 0.935], [-4.858, 0.008, 0.935], [-4.858, 3.253, 0.935], [-3.239, 2.62, 1.87], [-3.239, 0.64, 1.87], [0.0, 2.62, 1.87], [0.0, 0.64, 1.87], [-6.478, 2.62, 1.87], [-6.478, 0.64, 1.87], [0.0, 0.008, 3.74], [0.0, 3.253, 3.74], [-6.478, 0.008, 3.74], [-6.478, 3.253, 3.74], [-3.239, 0.008, 3.74], [-3.239, 3.253, 3.74], [-1.621, 2.628, 4.674], [-1.618, 0.655, 4.629], [-8.094, 2.627, 4.692], [-8.093, 0.646, 4.66], [-4.86, 2.626, 4.693], [-4.862, 0.645, 4.661], [-1.604, 5.214, 6.456], [-4.887, 5.207, 6.502], [-8.056, 5.211, 6.499], [-1.625, 3.241, 6.574], [-4.874, 3.226, 6.603], [-8.075, 3.23, 6.601], [-3.23, 0.633, 7.341], [-9.702, 0.643, 7.357], [-6.473, 0.603, 7.484], [-9.721, 2.609, 7.498], [-3.24, 2.594, 7.515], [-6.474, 2.577, 7.576], [-3.192, 5.15, 9.124], [-9.694, 5.198, 9.159], [-6.452, 5.136, 9.331], [-0.035, 3.244, 9.418], [-3.239, 3.193, 9.453], [-6.468, 3.16, 9.534], [-1.602, 0.683, 10.006], [-8.099, 0.653, 10.105], [-4.78, 0.539, 10.076], [-8.151, 2.629, 10.373], [-1.624, 2.62, 10.425], [-4.825, 2.473, 10.452], [-4.239, 4.885, 11.716], [-1.572, 5.284, 11.81], [-8.672, 0.24, 11.854], [-8.893, 2.563, 12.38], [-4.407, 1.778, 12.448], [-1.706, 2.747, 12.548], [-6.784, 0.856, 12.807], [-6.73, 3.59, 12.848], [-0.149, 4.026, 13.612], [-5.064, 3.221, 13.616], [-0.308, 1.561, 13.686], [-2.877, 1.36, 13.681], [-7.606, 2.269, 13.786], [-2.745, 3.978, 13.761], [-5.185, 0.646, 13.841], [-7.473, 4.889, 13.98], [-5.938, 2.129, 14.636], [-5.743, 4.486, 14.635], [-0.496, 1.55, 15.46], [-8.836, 3.19, 15.89], [-4.023, 2.158, 15.893], [-8.821, 0.586, 15.931], [-4.041, 4.767, 15.914], [-1.708, 0.18, 15.886], [-1.665, 2.802, 15.942], [-6.481, 1.345, 16.127], [-6.481, 3.95, 16.108], [-0.374, 4.366, 16.376], [-9.051, 0.562, 17.725], [-9.09, 3.137, 17.693], [-3.881, 2.333, 17.664], [-3.878, 4.951, 17.666], [-2.783, 1.081, 18.149], [-2.789, 3.696, 18.141], [-7.642, 2.288, 18.188], [-7.625, 4.897, 18.193], [-0.495, 4.385, 18.229], [-0.504, 1.774, 18.212], [-5.35, 0.454, 18.247], [-5.366, 3.063, 18.245], [-7.94, 4.719, 19.923], [-7.92, 2.116, 19.923], [-3.143, 0.786, 19.854], [-3.112, 3.418, 19.853], [-1.602, 0.097, 20.402], [-1.571, 2.725, 20.42], [-6.39, 1.368, 20.433], [-6.423, 3.945, 20.455], [-8.997, 3.379, 20.481], [-9.039, 0.765, 20.453], [-4.15, 4.686, 20.509], [-4.14, 2.081, 20.501]]}}, {"contact_face": "(001)", "contact_strains_percent": [-0.4, -4.7], "area_angstrom2": 67.7, "formula": "H22O68V66Zn63", "electron_barrier_eV": -0.05, "hole_barrier_eV": 2.55, "interface_energy_J_per_m2": -0.28, "rough_electron_barriers_at_the_semiconductors_upper_and_lower_faces_from_the_field_in_its_middle_eV": [0.1, -0.21], "k_mesh": [4, 4, 1], "largest_force_eV_per_angstrom": 0.319, "relaxation_settled": true, "thickest_mixed_layer_angstrom": 0.0, "contact_atoms": 88, "contact_atoms_over_3.6_angstrom_from_the_semiconductors": 54, "structure_from_the_learned_potential": {"lattice_angstrom": [[6.478, 0.0, 0.0], [0.0, 10.451, 0.0], [2.443, 4.299, 35.965]], "species": ["V", "V", "V", "V", "V", "V", "V", "V", "V", "V", "V", "V", "V", "V", "V", "V", "V", "V", "V", "V", "V", "V", "O", "O", "O", "O", "O", "O", "O", "Zn", "Zn", "Zn", "Zn", "Zn", "Zn", "Zn", "Zn", "O", "O", "O", "O", "O", "O", "O", "O", "Zn", "Zn", "Zn", "Zn", "Zn", "O", "Zn", "O", "Zn", "O", "Zn", "O", "Zn", "O", "Zn", "O", "Zn", "O", "Zn", "O", "Zn", "O", "Zn", "O", "Zn", "O", "Zn", "O", "Zn", "O", "Zn", "O", "Zn", "O", "Zn", "O", "Zn", "O", "Zn", "O", "Zn", "O", "Zn", "O", "Zn", "O", "Zn", "O", "Zn", "O", "Zn", "O", "Zn", "O", "Zn", "O", "Zn", "O", "Zn", "O", "Zn", "O", "Zn", "O", "Zn", "O", "Zn", "O", "Zn", "Zn", "Zn", "Zn", "O", "O", "O", "O", "O", "O", "O", "Zn", "Zn", "Zn", "Zn", "O", "Zn", "Zn", "Zn", "O", "O", "O", "O", "Zn", "O", "O", "O", "O", "Zn", "Zn", "Zn", "Zn", "Zn", "Zn", "Zn", "O", "O", "O", "O", "O", "V", "V", "V", "V", "V", "V", "V", "V", "V", "V", "V", "V", "V", "V", "V", "V", "V", "V", "V", "V", "V", "V", "H", "H", "H", "H", "H", "H", "H", "H", "H", "H", "H", "V", "V", "V", "V", "V", "V", "V", "V", "V", "V", "V", "V", "V", "V", "V", "V", "V", "V", "V", "V", "V", "V", "H", "H", "H", "H", "H", "H", "H", "H", "H", "H", "H"], "cartesian_positions_angstrom": [[0.432, 1.778, -13.253], [1.008, 4.644, -13.21], [2.782, 2.73, -13.235], [4.526, 0.845, -13.228], [5.12, 3.724, -13.212], [3.933, 8.436, -13.189], [6.271, 9.427, -13.203], [3.363, 5.587, -13.193], [2.183, 10.317, -13.2], [5.712, 6.515, -13.177], [1.583, 7.494, -13.178], [0.746, 3.168, -11.159], [5.88, 8.073, -11.161], [4.737, 2.202, -11.164], [3.624, 6.876, -11.089], [3.096, 4.196, -11.104], [4.235, 9.92, -11.063], [2.438, 1.186, -11.099], [0.134, 0.372, -11.054], [1.245, 6.042, -11.015], [1.882, 8.862, -11.011], [5.426, 5.069, -10.969], [5.115, 0.786, -9.912], [1.545, 4.421, -9.913], [0.313, 9.231, -9.9], [1.065, 1.743, -9.815], [2.176, 7.326, -9.792], [3.949, 5.402, -9.778], [2.815, 10.174, -9.748], [3.08, 2.627, -9.098], [3.994, 8.179, -9.043], [5.854, 2.985, -9.067], [0.168, 7.342, -8.882], [3.3, 5.246, -7.672], [3.155, 10.455, -7.636], [6.428, 10.338, -7.504], [0.037, 5.258, -7.532], [3.157, 3.27, -7.342], [3.366, 8.508, -7.302], [0.08, 8.412, -7.269], [6.382, 3.296, -7.298], [4.802, 0.613, -6.679], [1.566, 0.613, -6.659], [1.708, 5.823, -6.638], [4.858, 5.818, -6.584], [1.525, 2.583, -6.48], [1.759, 7.794, -6.456], [4.763, 2.571, -6.429], [4.934, 7.766, -6.365], [4.851, 0.035, -4.691], [4.864, 8.52, -4.606], [4.854, 5.228, -4.661], [4.851, 3.253, -4.636], [1.62, 0.018, -4.683], [1.63, 8.494, -4.652], [1.629, 5.237, -4.686], [1.613, 3.256, -4.662], [3.239, 7.846, -3.74], [3.239, 5.866, -3.74], [3.239, 2.62, -3.74], [3.239, 0.64, -3.74], [6.478, 7.846, -3.74], [6.478, 5.866, -3.74], [6.478, 2.62, -3.74], [6.478, 0.64, -3.74], [6.478, 0.008, -1.87], [6.478, 8.479, -1.87], [6.478, 5.233, -1.87], [6.478, 3.253, -1.87], [3.239, 0.008, -1.87], [3.239, 8.479, -1.87], [3.239, 5.233, -1.87], [3.239, 3.253, -1.87], [4.858, 7.846, -0.935], [4.858, 5.866, -0.935], [4.858, 2.62, -0.935], [4.858, 0.64, -0.935], [1.619, 7.846, -0.935], [1.619, 5.866, -0.935], [1.619, 2.62, -0.935], [1.619, 0.64, -0.935], [1.619, 0.008, 0.935], [1.619, 8.479, 0.935], [1.619, 5.233, 0.935], [1.619, 3.253, 0.935], [4.858, 0.008, 0.935], [4.858, 8.479, 0.935], [4.858, 5.233, 0.935], [4.858, 3.253, 0.935], [6.478, 7.846, 1.87], [6.478, 5.866, 1.87], [6.478, 2.62, 1.87], [6.478, 0.64, 1.87], [3.239, 7.846, 1.87], [3.239, 5.866, 1.87], [3.239, 2.62, 1.87], [3.239, 0.64, 1.87], [3.239, 0.008, 3.74], [3.239, 8.479, 3.74], [3.239, 5.233, 3.74], [3.239, 3.253, 3.74], [6.478, 0.008, 3.74], [6.478, 8.479, 3.74], [6.478, 5.233, 3.74], [6.478, 3.253, 3.74], [1.618, 7.845, 4.669], [1.61, 5.866, 4.67], [1.617, 2.628, 4.67], [1.62, 0.648, 4.652], [4.858, 7.847, 4.667], [4.869, 5.869, 4.663], [4.861, 2.63, 4.67], [4.857, 0.651, 4.646], [4.865, 10.43, 6.466], [1.612, 10.427, 6.476], [4.929, 5.208, 6.493], [1.57, 5.212, 6.507], [1.622, 3.233, 6.578], [4.88, 3.231, 6.58], [4.859, 8.452, 6.58], [1.582, 8.449, 6.583], [3.255, 5.892, 7.282], [-0.003, 0.638, 7.379], [3.242, 0.588, 7.396], [3.249, 2.555, 7.446], [3.22, 7.851, 7.481], [6.455, 7.771, 7.502], [0.014, 2.616, 7.535], [0.004, 5.799, 7.574], [3.295, 5.106, 8.987], [6.454, 10.355, 9.148], [3.266, 10.383, 9.222], [3.256, 3.184, 9.37], [3.175, 8.419, 9.435], [6.4, 8.394, 9.454], [0.054, 3.202, 9.469], [0.036, 5.182, 9.499], [1.606, 0.592, 10.018], [4.87, 0.711, 10.029], [1.811, 5.759, 10.121], [4.748, 5.753, 10.224], [1.548, 7.679, 10.301], [4.777, 7.716, 10.341], [4.87, 2.718, 10.359], [1.674, 2.563, 10.359], [3.22, 5.432, 11.522], [1.467, 10.285, 11.727], [5.311, 0.298, 11.795], [1.05, 7.372, 12.342], [4.652, 3.229, 12.368], [2.162, 2.365, 12.377], [4.405, 7.989, 12.409], [0.453, 4.433, 12.424], [1.302, 5.724, 13.504], [5.387, 4.718, 13.526], [3.076, 3.725, 13.566], [0.719, 2.9, 13.588], [6.049, 7.639, 13.612], [1.892, 8.53, 13.629], [4.284, 9.464, 13.71], [2.534, 0.989, 13.713], [3.78, 6.672, 13.681], [4.866, 1.921, 13.748], [0.172, 10.444, 13.904], [1.014, 4.234, 15.694], [1.609, 7.087, 15.714], [5.736, 6.126, 15.726], [3.352, 5.2, 15.702], [5.098, 3.309, 15.731], [2.774, 2.329, 15.765], [3.985, 8.0, 15.767], [0.408, 1.42, 15.839], [6.331, 8.942, 15.815], [2.198, 9.909, 15.842], [4.53, 0.43, 15.847], [2.264, 5.022, 17.1], [6.204, 4.698, 16.802], [4.04, 3.092, 17.151], [2.668, 8.459, 16.853], [0.489, 6.926, 17.091], [4.593, 5.955, 17.078], [3.393, 0.218, 17.173], [0.926, 10.466, 16.899], [5.047, 9.455, 16.89], [1.443, 2.87, 16.811], [5.759, 1.161, 17.185], [5.067, 4.518, 18.171], [2.685, 3.595, 18.171], [0.356, 2.629, 18.216], [5.643, 7.383, 18.178], [3.292, 6.432, 18.168], [0.931, 5.494, 18.163], [6.264, -0.244, 18.231], [3.89, 9.258, 18.216], [1.538, 8.296, 18.21], [4.456, 1.703, 18.228], [2.114, 0.743, 18.248], [2.924, 4.847, 20.301], [0.57, 3.905, 20.318], [4.668, 2.971, 20.334], [3.503, 7.723, 20.318], [1.155, 6.748, 20.311], [5.276, 5.798, 20.293], [4.094, 0.096, 20.346], [1.746, 9.599, 20.347], [5.88, 8.655, 20.329], [2.324, 2.011, 20.35], [6.453, 1.053, 20.344], [1.605, 5.334, 21.364], [5.708, 4.406, 21.364], [3.56, 2.773, 21.718], [2.367, 7.521, 21.664], [6.346, 7.268, 21.39], [3.99, 6.313, 21.361], [2.78, 0.606, 21.41], [0.435, 10.11, 21.403], [4.556, 9.142, 21.385], [0.993, 2.512, 21.393], [5.141, 1.544, 21.41]]}, "structure_relaxed_in_r2scan": {"lattice_angstrom": [[6.478, 0.0, 0.0], [0.0, 10.451, 0.0], [2.335, 4.613, 35.894]], "species": ["V", "V", "V", "V", "V", "V", "V", "V", "V", "V", "V", "V", "V", "V", "V", "V", "V", "V", "V", "V", "V", "V", "O", "O", "O", "O", "O", "O", "O", "Zn", "Zn", "Zn", "Zn", "Zn", "Zn", "Zn", "Zn", "O", "O", "O", "O", "O", "O", "O", "O", "Zn", "Zn", "Zn", "Zn", "Zn", "O", "Zn", "O", "Zn", "O", "Zn", "O", "Zn", "O", "Zn", "O", "Zn", "O", "Zn", "O", "Zn", "O", "Zn", "O", "Zn", "O", "Zn", "O", "Zn", "O", "Zn", "O", "Zn", "O", "Zn", "O", "Zn", "O", "Zn", "O", "Zn", "O", "Zn", "O", "Zn", "O", "Zn", "O", "Zn", "O", "Zn", "O", "Zn", "O", "Zn", "O", "Zn", "O", "Zn", "O", "Zn", "O", "Zn", "O", "Zn", "O", "Zn", "O", "Zn", "Zn", "Zn", "Zn", "O", "O", "O", "O", "O", "O", "O", "Zn", "Zn", "Zn", "Zn", "O", "Zn", "Zn", "Zn", "O", "O", "O", "O", "Zn", "O", "O", "O", "O", "Zn", "Zn", "Zn", "Zn", "Zn", "Zn", "Zn", "O", "O", "O", "O", "O", "V", "V", "V", "V", "V", "V", "V", "V", "V", "V", "V", "V", "V", "V", "V", "V", "V", "V", "V", "V", "V", "V", "H", "H", "H", "H", "H", "H", "H", "H", "H", "H", "H", "V", "V", "V", "V", "V", "V", "V", "V", "V", "V", "V", "V", "V", "V", "V", "V", "V", "V", "V", "V", "V", "V", "H", "H", "H", "H", "H", "H", "H", "H", "H", "H", "H"], "cartesian_positions_angstrom": [[0.422, 1.821, -13.243], [1.0, 4.69, -13.207], [2.758, 2.777, -13.248], [4.535, 0.882, -13.239], [5.137, 3.742, -13.222], [3.898, 8.491, -13.2], [6.286, 9.406, -13.192], [3.343, 5.635, -13.193], [2.178, 10.364, -13.196], [5.675, 6.582, -13.179], [1.56, 7.524, -13.182], [0.709, 3.199, -11.167], [5.855, 8.067, -11.144], [4.745, 2.239, -11.139], [3.612, 6.893, -11.076], [3.091, 4.203, -11.116], [4.217, 9.927, -11.06], [2.431, 1.208, -11.089], [0.128, 0.39, -11.058], [1.242, 6.021, -10.996], [1.862, 8.897, -11.022], [5.391, 5.077, -10.985], [5.104, 0.801, -9.912], [1.566, 4.413, -9.908], [0.296, 9.249, -9.896], [1.06, 1.737, -9.833], [2.149, 7.341, -9.814], [3.929, 5.426, -9.73], [2.821, 10.165, -9.71], [3.085, 2.669, -9.102], [4.003, 8.178, -9.039], [5.911, 3.044, -9.044], [0.152, 7.342, -8.861], [3.319, 5.263, -7.719], [3.154, 10.46, -7.671], [6.439, 10.352, -7.545], [0.042, 5.271, -7.545], [3.17, 3.28, -7.332], [3.371, 8.521, -7.289], [0.081, 8.438, -7.244], [6.396, 3.308, -7.251], [4.809, 0.618, -6.689], [1.572, 0.623, -6.655], [1.726, 5.832, -6.63], [4.854, 5.829, -6.568], [1.546, 2.594, -6.474], [1.76, 7.798, -6.461], [4.77, 2.579, -6.431], [4.937, 7.774, -6.363], [4.851, 0.036, -4.719], [4.863, 8.526, -4.588], [4.852, 5.223, -4.68], [4.85, 3.25, -4.621], [1.619, 0.015, -4.706], [1.632, 8.494, -4.639], [1.633, 5.237, -4.711], [1.616, 3.258, -4.64], [3.239, 7.846, -3.74], [3.239, 5.866, -3.74], [3.239, 2.62, -3.74], [3.239, 0.64, -3.74], [6.478, 7.846, -3.74], [6.478, 5.866, -3.74], [6.478, 2.62, -3.74], [6.478, 0.64, -3.74], [6.478, 0.008, -1.87], [6.478, 8.479, -1.87], [6.478, 5.233, -1.87], [6.478, 3.253, -1.87], [3.239, 0.008, -1.87], [3.239, 8.479, -1.87], [3.239, 5.233, -1.87], [3.239, 3.253, -1.87], [4.858, 7.846, -0.935], [4.858, 5.866, -0.935], [4.858, 2.62, -0.935], [4.858, 0.64, -0.935], [1.619, 7.846, -0.935], [1.619, 5.866, -0.935], [1.619, 2.62, -0.935], [1.619, 0.64, -0.935], [1.619, 0.008, 0.935], [1.619, 8.479, 0.935], [1.619, 5.233, 0.935], [1.619, 3.253, 0.935], [4.858, 0.008, 0.935], [4.858, 8.479, 0.935], [4.858, 5.233, 0.935], [4.858, 3.253, 0.935], [6.478, 7.846, 1.87], [6.478, 5.866, 1.87], [6.478, 2.62, 1.87], [6.478, 0.64, 1.87], [3.239, 7.846, 1.87], [3.239, 5.866, 1.87], [3.239, 2.62, 1.87], [3.239, 0.64, 1.87], [3.239, 0.008, 3.74], [3.239, 8.479, 3.74], [3.239, 5.233, 3.74], [3.239, 3.253, 3.74], [6.478, 0.008, 3.74], [6.478, 8.479, 3.74], [6.478, 5.233, 3.74], [6.478, 3.253, 3.74], [1.617, 7.842, 4.68], [1.61, 5.866, 4.661], [1.617, 2.626, 4.683], [1.621, 0.647, 4.643], [4.858, 7.844, 4.68], [4.87, 5.869, 4.648], [4.861, 2.627, 4.684], [4.857, 0.649, 4.635], [4.867, 10.426, 6.468], [1.613, 10.422, 6.48], [4.933, 5.206, 6.491], [1.569, 5.207, 6.512], [1.624, 3.225, 6.577], [4.879, 3.227, 6.58], [4.858, 8.449, 6.58], [1.579, 8.44, 6.579], [3.256, 5.898, 7.251], [-0.002, 0.64, 7.358], [3.242, 0.578, 7.381], [3.251, 2.539, 7.474], [3.218, 7.849, 7.504], [6.453, 7.761, 7.525], [0.014, 2.616, 7.563], [0.005, 5.796, 7.559], [3.309, 5.099, 8.961], [6.46, 10.359, 9.142], [3.265, 10.381, 9.23], [3.269, 3.186, 9.371], [3.169, 8.417, 9.433], [6.398, 8.39, 9.448], [0.054, 3.198, 9.474], [0.036, 5.174, 9.529], [1.606, 0.614, 9.975], [4.876, 0.708, 9.996], [1.825, 5.75, 10.071], [4.744, 5.761, 10.18], [1.544, 7.663, 10.334], [4.776, 7.718, 10.367], [4.875, 2.702, 10.403], [1.684, 2.572, 10.389], [3.215, 5.404, 11.509], [1.453, 10.282, 11.687], [5.295, 0.219, 11.763], [1.054, 7.33, 12.298], [4.665, 3.175, 12.357], [2.192, 2.341, 12.359], [4.425, 7.893, 12.374], [0.453, 4.374, 12.443], [1.332, 5.688, 13.495], [5.398, 4.66, 13.546], [3.111, 3.692, 13.576], [0.786, 2.873, 13.604], [6.075, 7.571, 13.603], [1.902, 8.491, 13.612], [4.291, 9.386, 13.694], [2.583, 0.922, 13.678], [3.772, 6.597, 13.689], [4.921, 1.843, 13.718], [0.175, 10.352, 13.883], [1.029, 4.215, 15.708], [1.648, 7.037, 15.716], [5.754, 6.091, 15.701], [3.408, 5.093, 15.719], [5.175, 3.224, 15.736], [2.803, 2.274, 15.747], [3.993, 7.972, 15.772], [0.462, 1.328, 15.807], [6.343, 8.927, 15.848], [2.233, 9.867, 15.81], [4.571, 0.38, 15.804], [2.133, 5.591, 16.842], [6.332, 4.246, 17.031], [3.955, 3.418, 17.003], [2.748, 8.082, 17.016], [0.385, 7.264, 16.933], [4.51, 6.148, 16.968], [3.312, 0.548, 17.017], [0.984, 10.216, 17.003], [5.106, 8.95, 17.077], [1.624, 2.356, 17.07], [5.701, 1.434, 17.048], [5.008, 4.686, 18.13], [2.666, 3.717, 18.165], [0.294, 2.799, 18.161], [5.621, 7.523, 18.162], [3.248, 6.573, 18.131], [0.908, 5.619, 18.118], [6.182, -0.06, 18.211], [3.831, 9.435, 18.182], [1.484, 8.496, 18.189], [4.423, 1.836, 18.174], [2.064, 0.908, 18.187], [2.869, 5.059, 20.279], [0.509, 4.145, 20.255], [4.645, 3.178, 20.275], [3.466, 7.929, 20.253], [1.1, 6.984, 20.248], [5.218, 6.033, 20.256], [4.022, 0.343, 20.306], [1.688, 9.827, 20.301], [5.804, 8.888, 20.277], [2.269, 2.229, 20.281], [6.379, 1.291, 20.307], [1.713, 4.947, 21.619], [5.799, 4.057, 21.574], [3.401, 3.281, 21.524], [2.251, 7.849, 21.556], [6.447, 6.943, 21.61], [4.09, 5.927, 21.62], [2.853, 0.257, 21.64], [0.517, 9.79, 21.625], [4.609, 8.791, 21.578], [1.09, 2.165, 21.623], [5.211, 1.213, 21.637]]}}], "notes_on_the_results": {"notes": ["at electron barriers under 0.37 eV the Fermi level is inside r²SCAN's own conduction band, whose electrons may hold the barrier up", "in 1 of its 4 cells the two crystals have mixed, so the interface isn't abrupt: the barrier there is that of the mixed layer found, and not of the contact's own crystal and face, and the interface energy includes the heat of that reaction, as far as this thin cell and short search let it go", "the search could add or remove atoms at the chemical potentials given, as if from a reservoir, and the interface energy includes what that gained; had the two crystals been their only source, with pure elements left over, the same cells would give 0.79 J/m², or less if those elements reacted in turn"]}, "run_times": ["structure search with the learned potential PET-MAD, 8 runs (149 to 236 atoms): 743 to 1,540 s each on 16 vCPUs (AMD EPYC).", "r²SCAN relaxation in our DFT code, 4 runs (149 to 236 atoms): 431 to 619 s each on 16 vCPUs (AMD EPYC).", "r²SCAN single point in our DFT code (149 atoms): 844 s on 16 vCPUs (Intel Xeon).", "r²SCAN single point in our DFT code, 2 runs (219 to 236 atoms): 216 to 264 s each on 60 vCPUs (AMD EPYC, Intel Xeon).", "r²SCAN single point in our DFT code (167 atoms): 424 s on 16 vCPUs (AMD EPYC)."]}